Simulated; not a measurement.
{"formula": "RbAgSe4", "space_group": "P2_12_12_1", "property": "point defect", "of": {"defect": "I on Se's site", "site": ["Se", "4a", 0.1917, 0.8617, 0.1034]}, "method": {"name": "HSE06 supercell at one k-point, with the atoms held where r²SCAN+rVV10 left them after a search in PBEsol, and corrected for its size", "program": "VASP 6.6.1, with our DFT code for the band gap and the permittivities, and pydefect 0.10.1 for the correction"}, "notes": ["Charges from +1 to −1 were calculated, in a supercell of 48 atoms whose images lie 10.6 Å apart. There, at one mean-value k-point, away from Γ, VASP relaxed 14 defect structures with PBEsol, and then, with r²SCAN+rVV10, the best at each charge that the defect held. A relaxation stops, often at its first step in the second functional, once it is predicted to gain under 4 meV more in the first or 8 meV in the second, and that gain is counted. One that runs out of steps may have up to 50 meV left. The size correction (after Kumagai and Oba) uses a static permittivity of 8.6 to 9.8 by axis. Of three sites it is on the one that is lowest at a charge of +1, by 0.47 and 0.87 eV in PBEsol. Its other charges were started only there, and on another site its levels may differ. Of the four sites that Se has, only three were calculated.", "Only the nearest neighbours are listed, so longer bonds may be left out.", "The remaining notes are on the crystal's structure and ground state.", "r²SCAN+rVV10 puts Cu's and Ag's filled d levels too high, so such a compound's gap is typically 0.6 to 1.1 eV too narrow, and can close."], "caution": "Some of these results are doubtful; see the notes after them.", "values": {"host_band_gap_eV": 1.95, "stable_charges": [1, 0, -1], "transition_levels": [{"charges": "+1/0", "above_valence_band_eV": 0.78, "below_conduction_band_eV": 1.16}, {"charges": "0/-1", "above_valence_band_eV": 1.05, "below_conduction_band_eV": 0.9}]}, "structure": {"cell": {"a": 5.765, "b": 8.852, "c": 13.274}, "sites": [["Rb", "4a", 0.1654, 0.055, 0.3388], ["Ag", "4a", 0.0353, 0.1349, 0.0661], ["Se", "4a", 0.0873, 0.5799, 0.9227], ["Se", "4a", 0.1301, 0.6825, 0.6153], ["Se", "4a", 0.135, 0.3626, 0.8168], ["Se", "4a", 0.1917, 0.8617, 0.1034]], "relaxed_in": "r²SCAN+rVV10", "starting_structure": "a measured one from the Crystallography Open Database"}, "ground_state": {"method": "r²SCAN+rVV10", "program": "our DFT code", "energy_above_hull_meV_per_atom": 0, "magnetic_order": "none"}, "notes_on_the_results": {"notes": ["VASP then ran HSE06 on three of the defect's structures and on the perfect cell, with the atoms held. Those are the states that were stable in r²SCAN or might become so, and the hybrid hasn't tested any other charge. The valence-band top is the perfect cell's highest level, moved by r²SCAN's step from its k-point to the true top, and the gap of 1.9 eV is HSE06's by our DFT code.", "As the Fermi level rises through the gap, the defect's charge goes from +1 to 0, then −1. (+1/0) lies 0.78 eV above the valence-band top and 1.16 eV below the conduction-band bottom. (0/−1) lies 1.05 eV above the valence-band top and 0.90 eV below the conduction-band bottom.", "Counting from the valence-band top, the study from r²SCAN+rVV10's energies, in the same gap, has (+1/0) at 0.82 eV; (0/−1) at 1.02 eV.", "At a charge of +1, it has 1 Ag at 2.92 Å, 3 Se at 2.95 to 3.49 Å and 1 Rb at 3.55 Å, where Se had 3 Se at 2.36 to 3.54 Å, 1 Ag at 2.63 Å and 1 Rb at 3.49 Å. At a charge of 0, with one unpaired electron and 40% of the atoms' spin on one Se, it has 1 Ag at 2.92 Å, 3 Se at 3.17 to 3.46 Å and 1 Rb at 3.51 Å, where Se had 3 Se at 2.36 to 3.54 Å, 1 Ag at 2.63 Å and 1 Rb at 3.49 Å. At a charge of −1, it has 1 Ag at 2.89 Å, 2 Se at 3.29 to 3.37 Å and 1 Rb at 3.39 Å, where Se had 1 Se at 2.36 Å, 1 Ag at 2.63 Å and 1 Rb at 3.49 Å, and lies 0.4 Å off the site, and one Se atom has moved 1.0 Å away from the defect's site.", "At a charge of −1, HSE06 leaves a force of 0.7 eV/Å, net of any in the perfect cell, on an atom, so that state might gain up to some tenths of an eV by relaxing."], "on_the_method": {"known_error": "Twenty donors' levels were 0.13 eV from measured ones on average, but the eight deeper than 0.1 eV were 0.3 off and the worst 1.2."}}, "run_times": {"this_property": ["Our DFT code, r²SCAN single point (24 atoms, 16 k-points): 30 s on 4 vCPUs (AMD EPYC).", "Our DFT code, r²SCAN single point (24 atoms, 60 k-points): 22 s on 16 vCPUs (AMD EPYC).", "Our DFT code, r²SCAN single point with band energies, 2 runs (24 atoms, 16 k-points): 21 s (bands at 21 k-points) and 38 s (bands at 43 k-points) on 16 vCPUs (AMD EPYC).", "Our DFT code, r²SCAN single point with band energies, 2 runs (24 atoms): 36 s (16 k-points, bands at 6 k-points) and 49 s (32 k-points, bands at 4 k-points) on 4 vCPUs (AMD EPYC).", "Our DFT code, HSE06 single point with band energies (24 atoms, 16 k-points, bands at 3 k-points): 4.8 min on 32 vCPUs (AMD EPYC).", "Our DFT code, r²SCAN DFPT Γ-point phonons, permittivity and Born charges with their ground state (24 atoms, 36 k-points, further k-points of its own for the field's response): 6.9 min on 16 vCPUs (AMD EPYC).", "pydefect, finite-size charge corrections, 15 runs: 2 s each on 4 vCPUs, summing to 30 s.", "Its runs, timed or not, include those on the perfect crystal, and the semilocal search for the defect's structures."]}}